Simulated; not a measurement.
{"formula": "Ir2VSi", "space_group": "P4/mmm", "property": "Bader charges", "method": {"name": "r²SCAN, with Bader's analysis of the density", "program": "our DFT code", "known_error": "In our tests on over 100 crystals, our DFT code's and VASP's mean charges of an element differed by 0.01 e in the median, and by about 0.3 e at most, in perchlorates, where our DFT code's match a calculation with all the electrons."}, "notes": ["A Bader charge is not an oxidation state: in a salt it's usually smaller, and in an alloy it also counts how the atoms share the space.", "Our own script averages the atoms' charges, and gives any maximum of the density on a bond between two like atoms of a non-metal or metalloid to those atoms.", "Electrons between the atoms, as in an electride, count as an atom's unless the density has a maximum there.", "The values leave out spin–orbit coupling.", "The remaining notes are on the crystal's structure and ground state.", "r²SCAN can give a metal moments that are too large, or that the real one lacks, and can choose the wrong order."], "caution": "The crystal's structure or ground state is in some doubt; see the notes after the results.", "values": {"mean_charges_e": {"Ir": -1.37, "V": 1.18, "Si": 1.56}, "mean_basin_volumes_Å3": {"Ir": 18.4, "V": 10.0, "Si": 7.0}}, "structure": {"cell": {"a": 2.814, "c": 6.806}, "sites": [["Ir", "2g", 0, 0, 0.2823], ["V", "1c", 0.5, 0.5, 0], ["Si", "1d", 0.5, 0.5, 0.5]], "relaxed_in": "r²SCAN", "starting_structure": "a calculated one from the Alexandria database"}, "ground_state": {"method": "r²SCAN", "program": "our DFT code", "energy_above_hull_meV_per_atom": 74, "magnetic_order": "antiferromagnetic"}, "notes_on_the_results": {"notes": ["The remaining notes are on the crystal's structure and ground state.", "In its magnetic order, a distortion strains the crystal by up to 0.2%, which is averaged out in the structure that is given."]}, "run_times": {"this_property": ["Our DFT code, r²SCAN single point with Bader charges (8 atoms, 840 k-points, spin-polarised): 32 s on 16 vCPUs (Intel Xeon)."]}}